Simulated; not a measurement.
{"formula": "Sc5O7", "space_group": "C2/m", "property": "Bader charges", "method": {"name": "r²SCAN, with Bader's analysis of the density", "program": "our DFT code", "known_error": "In our tests on over 100 crystals, our DFT code's and VASP's mean charges of an element differed by 0.01 e in the median, and by about 0.3 e at most, in perchlorates, where our DFT code's match a calculation with all the electrons."}, "notes": ["A Bader charge is not an oxidation state: in a salt it's usually smaller, and in an alloy it also counts how the atoms share the space.", "Our own script averages the atoms' charges, and gives any maximum of the density on a bond between two like atoms of a non-metal or metalloid to those atoms.", "Electrons between the atoms, as in an electride, count as an atom's unless the density has a maximum there."], "values": {"mean_charges_e": {"Sc": 1.99, "O": -1.42}, "mean_basin_volumes_Å3": {"Sc": 8.6, "O": 12.6}}, "structure": {"cell": {"a": 10.108, "b": 3, "c": 8.972, "beta": 105.46}, "sites": [["Sc", "2a", 0, 0, 0], ["Sc", "4i", 0.109, 0, 0.4169], ["Sc", "4i", 0.3025, 0, 0.189], ["O", "2d", 0, 0.5, 0.5], ["O", "4i", 0.0447, 0, 0.7872], ["O", "4i", 0.2604, 0, 0.6422], ["O", "4i", 0.3428, 0, 0.9473]], "relaxed_in": "r²SCAN", "starting_structure": "a calculated one from the Alexandria database"}, "ground_state": {"method": "r²SCAN", "program": "our DFT code", "energy_above_hull_meV_per_atom": 57, "magnetic_order": "none"}, "run_times": {"this_property": ["Our DFT code, r²SCAN single point with Bader charges (12 atoms, 750 k-points): 7 s on 16 vCPUs (AMD EPYC)."]}}